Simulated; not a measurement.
{"formula": "BiMg2ScO6", "space_group": "R3", "property": "piezoelectric response", "method": {"name": "r²SCAN, from the Berry phases and stresses of strained cells, the Born charges and the vibrations at Γ, at 0 K", "program": "dft", "known_error": "In our tests of r²SCAN on three crystals like wurtzite, d₃₃ was 2 to 20% from the measured one, and a soft crystal's coefficients, or those whose electrons' and atoms' parts largely cancel, can be much further off."}, "notes": ["The coefficients are the independent ones of one domain, in Voigt's notation, with x along a and y in the plane of a and b. e is for a held strain, and d for a free crystal. Both change sign in the inverted crystal.", "The values leave out spin–orbit coupling.", "The remaining notes are on the crystal's structure and ground state.", "The gap in r²SCAN is typically 20 to 30% too narrow, by our tests."], "caution": "Some of these results are doubtful; see the notes after them.", "structure": {"cell": {"a": 5.294, "c": 14.24}, "sites": [["Bi", "3a", 0, 0, 0], ["Mg", "3a", 0, 0, 0.2075], ["Mg", "3a", 0, 0, 0.7069], ["Sc", "3a", 0, 0, 0.4955], ["O", "9b", 0.034, 0.6692, 0.7683], ["O", "9b", 0.0336, 0.3659, 0.2687]], "relaxed_in": "r²SCAN", "starting_structure": "a calculated one from the Alexandria database"}, "values": {"largest_longitudinal_e_C_per_m2": 0.48, "largest_longitudinal_d_pC_per_N": 1.4, "largest_shear_d_pC_per_N": 2.7, "size_of_hydrostatic_d_pC_per_N": 2.9, "largest_longitudinal_g_mV_m_per_N": 10.4, "largest_thickness_coupling_k2_percent": 0.7, "largest_shear_thickness_coupling_k2_percent": 0.4, "largest_clamped_film_e31f_C_per_m2": 0.41, "largest_harvesting_figure_GPa": 1.4, "e_C_per_m2": {"e11": 0.0, "e14": -0.01, "e15": -0.16, "e22": -0.16, "e31": 0.43, "e33": 0.48}, "d_pC_per_N": {"d11": 0.0, "d14": -0.1, "d15": -1.9, "d22": -1.0, "d31": 0.8, "d33": 1.4}, "elastic_constants_GPa": {"C11": 277, "C12": 111, "C13": 91.2, "C33": 243, "C44": 89.4, "C14": 2.7, "C15": 1.6}}, "ground_state": {"method": "r²SCAN", "program": "dft", "energy_above_hull_meV_per_atom": 5, "magnetic_order": "none"}, "notes_on_the_results": {"notes": ["The longitudinal e is largest in size along c, at +0.48 C/m². Of that, −0.23 comes from the electrons with the atoms held, and +0.71 from the atoms' shifts, to which the vibration at 262 cm⁻¹ (43% O, 43% Sc and 11% Mg, by kinetic energy) gives +0.99.", "A plate's most nearly longitudinal thickness vibration has a coupling k² of up to 0.7%, with the plate's normal along c. Along it, the static permittivity with the cell held is 15.0, and the stiffness against stretching is 243 GPa. A shear thickness vibration's k² is up to 0.4%, with the normal along (x, y, z) = (0.52, 0.85, 0.00). Its motion is along (x, y, z) = (0.81, −0.49, −0.33), with an e of 0.20 C/m² in size and a stiffness at zero field of 81.9 GPa. The static permittivity along that normal is 12.9.", "In a film that its substrate holds in the plane, the transverse coefficient e₃₁,f, which is the charge on its faces for a stretch in the plane, is up to 0.41 C/m² in size, with the film's normal along (x, y, z) = (−0.41, 0.54, 0.74). With that normal, e₃₁,f is +0.41 C/m² for a stretch along (x, y, z) = (0.69, −0.34, 0.64), against +0.16 for one across that. Of the +0.41, +0.01 comes from the electrons with the atoms held, and +0.40 from the atoms' shifts. The harvesting figure e₃₁,f²/ε is up to 1.4 GPa, with the normal along (x, y, z) = (0.72, 0.00, 0.70), where the film's relative permittivity is 13.9.", "In size, the largest longitudinal d is 1.4 pC/N, along c. The largest voltage coefficient g of a plate with electrodes on its faces, which is d over the free crystal's permittivity, both along its normal, is 10.4 mV m/N, along c. The largest shear coefficient of any cut is 2.7 pC/N in size, with the field along a, and the shear in a plane that contains the field. The hydrostatic coefficient, which is the polarisation that an equal pressure on all sides gives, is 2.9 pC/N in size. For a field along the polar axis, in whichever sense gives the larger result, the least of the three principal strain coefficients is 0.8 pC/N. That is no further from zero than its error of 0.8 pC/N, so its sign isn't settled."]}, "run_times": {"this_property": ["r²SCAN DFPT Γ-point phonons, permittivity and Born charges with their ground state (10 atoms, 5×5×5 k-mesh, further k-points of its own for the field's response): 22 s on 16 vCPUs (AMD EPYC).", "r²SCAN single point with Berry-phase polarisation, 5 runs (10 atoms, 5×5×5 k-mesh): 9 to 18 s each on 4 vCPUs (AMD EPYC), summing to 73 s.", "Together these used 11 vCPU-minutes."]}}